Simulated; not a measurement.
{"title": "Selective deposition: a molecule's loss from a full layer of Si(nPr)Cl₃ [trichloro(propyl)silane] on bare TiN(100), by H₂ [hydrogen]", "notation": "A star marks what is bound to the surface. Where an atom or a bond is called the face's, it may be the layer's.", "scope": "Only a few sorts of loss were searched, and “the by-product” is whatever leaves the layer. The co-reactant has to react within the layer. Any that splits elsewhere on the metal and diffuses in is left out. No other isomer of what leaves was searched.", "series": [{"series": "Selective deposition: a molecule's loss from a layer of Si(nPr)Cl₃ [trichloro(propyl)silane] on each surface, by H₂ [hydrogen]", "what_changes": "the surface"}, {"series": "Selective deposition: a molecule's loss from a layer of each inhibitor on bare TiN(100), by H₂ [hydrogen]", "what_changes": "the inhibitor"}, {"series": "Selective deposition: a molecule's loss from a layer of Si(nPr)Cl₃ [trichloro(propyl)silane] on bare TiN(100), by each co-reactant", "what_changes": "the co-reactant"}], "method": {"slab": "The slab was cut from the bulk crystal, with 4 atomic layers. The lowest 2 are held at the bulk's places. Its pattern was then repeated in a wider cell. It carries a layer of SiC₃H₇Cl₂ and Cl from Si(nPr)Cl₃, held by Si–Ti and Cl–Ti bonds (Si(nPr)Cl₃ → SiC₃H₇Cl₂* + Cl*), with 3 in the cell, or 1.7 per nm². Learned potentials proposed that packing, and it's full by our own criterion. For each sort of loss up to three molecules were tried, from the half that the potential finds better held (or the nearest pairs, for a disulfide), and the easiest is given. A weaker one may go sooner, and the last ones later. For this record DFT relaxed all but the 80 held atoms of the slab's 202 (Ti₈₀Si₃C₉H₂₁N₈₀Cl₉), in a periodic cell of 13.36 by 13.36 Å at 90° (1.78 nm²) that is 27.5 Å high.", "dft": "Plane-wave PAW DFT, with a cutoff of 510 eV (around which the plane waves fade out), a 2×2 mesh of k-points shifted from Γ by 0.5 and 0.5 of a step, Gaussian smearing of 0.2 eV and a dipole correction. Each gas is one molecule in a box, at the same cutoff. Structures were converged on r²SCAN+rVV10's own forces, to 0.03 eV/Å unless a doubt says otherwise, by our optimiser, in which a learned potential only chooses the next point. Each energy is then a single point with a search for lower electronic states, magnetic ones included. The values in optB88-vdW, rev-vdW-DF2 and RPBE are such single points on r²SCAN+rVV10's structures, and not those methods' own minima or saddles. RPBE has no dispersion term, so can put a state that dispersion binds, as it does a large adsorbed molecule, far too high.", "search_for_poses": "The bound state is the lowest unreacted one that the searches for reactions met, so only places near the reacting sites were tried.", "search_for_reactions": "The sorts of reaction were chosen by rule, from the molecule's groups and the face's sites. Each was searched with the potential PET-MAD (PET-MAD-S 1.6, learned from r²SCAN without spin), with D3(BJ) added, from many docked starts at a few sites of each kind, by climbing from half-made bonds and by driving them. DFT followed the likeliest paths of the likeliest sorts, going by their tops and by how firmly their products are held. A product is its own path's, and a lower one may lie at another site. A saddle has a negative curvature in DFT, and was followed down on both sides. No barrier was searched for between the gas, the bound state and a path's own start. A lower path, or another reaction altogether, may exist.", "warnings": "The optimiser's points go through the program's interface for dynamics, which can warn of a trajectory's energy whenever the search jumps to an unrelated structure. A real change of electronic state at a given structure shows against its single point, and is then listed as a doubt.", "states": "All of these are r²SCAN+rVV10's, unless a key names another method. An atom's number is its place in the cell, and a bonded neighbour is any atom within about 1.3 times the sum of the covalent radii, which at a saddle can be a mere contact. Energies count from the surface before the step, with any arriving gas far away. An imaginary wavenumber is from DFT's curvature along a direction that the optimiser's model gave, so its size is a lower limit. Where a molecule has no bound empty level, its LUMO is a state of its box. A d band's centre is taken from 10 eV below the Fermi level to 5 eV above. The dipole is the whole cell's, and is positive where its positive end is on top. Lists of vibrations hold the other atoms still, and so can give a smaller imaginary one. Positions are those of the molecule and the atoms that hold it, with the vacuum along +z."}, "known_errors": ["This method's transition states missed our check against measurements: r²SCAN+rVV10 put 18 of 19, mostly of small molecules on silicon and metals, lower against the gas than experiments do, and was off by 0.38 eV on average (76% of their mean size, or 3.7 decades in a rate at 250 °C), and rev-vdW-DF2 by 0.30 eV (59%). A second check judged r²SCAN+rVV10's mean errors by pass marks that we fixed beforehand. Its measurements are mostly of small molecules, and its desorptions mostly of weakly bound ones, near 200 K. The 55 free-energy barriers to desorption from metals were 22% off, mostly too high, which passes, but is no better than guessing one value for all (rev-vdW-DF2 was 30% off, mostly too low, and misses). Without Au and Ag r²SCAN+rVV10's error is 32%, which would miss. The 31 on bare oxides and graphite were 18% off, which passes (rev-vdW-DF2 was 29% off, and misses). The 20 prefactors of desorption were 1.5 decades off, mostly too high, which only just passes, but is no better than guessing one value for all. The 16 free-energy barriers to a first reaction on metals were 26% off, mostly too low, which misses (rev-vdW-DF2 was 26% off, mostly too low, and misses). The 14 free-energy barriers to a layer's decomposition on metals were 51% off, mostly too high, which misses, and is no better than guessing one value for all (rev-vdW-DF2 was 50% off, and misses). The worst was four times too high, in a perfect layer that left its fragments no free site, and 3 more layers gave no value. The 10 chances that a precursor reacts at a collision were 4.2 decades off, too high in 8, which misses, and is no better than guessing one value for all (rev-vdW-DF2 was 4.0 decades off, too high in 8, and misses). About half of those references are our estimates from the dose that saturates a face, whereas the calculation is for its best site. The 12 chances that H₂ or CH₄ reacts at a collision with a metal were 1.6 decades off, too high in 12, which passes (rev-vdW-DF2 was 1.0 decades off, too high in 10, and passes). The 43 full layers' densities were 27% off, which misses. On metals the outcome was right for 42 of 43 molecules that react on heating, and 18 of 27 that leave whole, which misses. Another 5 of its slowest cases hadn't ended. No rate was checked for a precursor of Mo, Ru or Hf, on a native oxide, or for any precursor on a layer.", "Outside the rates, energies are electronic ones, extrapolated to no smearing, with no zero-point, thermal or entropy terms and no spin–orbit coupling. They hold for this slab and coverage, and the slab's size wasn't varied for this case.", "The layer is one small, perfect patch, and its neighbours' rearranging adds noise to every energy. A molecule beside a gap, a step or an earlier loss may go much sooner. One that has made further bonds to the face or to its neighbours, which this layer leaves out, may go much later.", "These are calculated steps on ideal slabs, and no forecast of whether or where a film grows, even where the methods agree. A rule that we built on such steps called 22 of 50 published cases of selective deposition rightly (44%), where always saying “no selectivity” gets 25."], "doubts": ["Some of these results are doubtful; see the notes after them."], "binding": {"value": {"quantity": "adsorption energy, which is negative where it binds. With its sign turned it's the barrier to desorption, if none lies in the way of adsorption", "eV": {"r²SCAN+rVV10": -0.32, "optB88-vdW": -0.28, "rev-vdW-DF2": -0.27, "RPBE": 0.03}, "agreement": "The slab's 3 methods with dispersion agree on the sign, and span 0.05 eV, or 16% of r²SCAN+rVV10's value."}, "held_by": "no bond or hydrogen bond, going by distances", "shortest_distances_Å": {"its H to the face's Ti": 2.19}, "states": {"the surface alone": {"bonded_neighbours_Å": {"Ti133": "N113 1.99, N145 2.10, N150 2.11, N151 2.11, N146 2.11"}, "bader_charges_e": {"Ti133": 1.88}, "work_function_eV": 4.27, "d_band_centres_from_the_fermi_level_eV": {"Ti133": 0.57}, "dipole_e_Å": -1.75}, "the free molecule": {"bonded_neighbours_Å": {"H203": "H204 0.74", "H204": "H203 0.74"}, "bader_charges_e": {"H203": 0.0, "H204": 0.0}, "homo_lumo_gap_eV": {"r²SCAN+rVV10": 10.91}}, "the bound molecule": {"bonded_neighbours_Å": {"Ti133": "N113 2.04, N151 2.11, N150 2.11, N145 2.11, N146 2.12", "H203": "H204 0.76", "H204": "H203 0.76"}, "bader_charges_e": {"Ti133": 1.87, "H203": 0.04, "H204": -0.04, "sum over the atoms from the gas": 0.0}, "work_function_eV": 4.24, "dipole_e_Å": -1.73}}, "vibrations": {"method": "r²SCAN+rVV10, harmonic, with imaginary wavenumbers written as negative", "moving_atoms": "H2", "zero_point_energy_less_the_reactants_eV": 0.12, "wavenumbers_per_cm": [4093, 916, 507, 364, 310, 240]}, "positions_Å": "N113 12.02 16.02 10.24; Ti133 12.02 16.03 12.27; N145 10.01 16.69 12.35; N146 12.71 18.03 12.33; N150 11.37 14.03 12.35; N151 14.02 15.37 12.33; H203 11.86 16.43 14.46; H204 12.27 15.79 14.44"}, "reactions": [{"sort": "the group's replacement by the co-reactant", "equation": "C₃H₇Cl₂Si* + H₂ → C₃H₈Cl₂Si + H*", "reacting_bonds": {"where_the_path's_search_began": "at a Ti atom bonded to five N, for the second molecule that was tried", "bonds_to_form": ["H204–Si161"], "bonds_to_break": ["H203–H204"], "pairs_that_the_search_drew_together": ["H203–Ti138"], "bonds_free_to_break_or_stay": ["Cl172–Ti135", "Cl173–Ti139"]}, "outcome": "One saddle was found on the path.", "values": [{"quantity": "barrier, from the bound molecule to the highest saddle", "eV": {"r²SCAN+rVV10": 1.3, "optB88-vdW": 1.37, "rev-vdW-DF2": 1.32, "RPBE": 1.29}, "agreement": "The slab's 3 methods with dispersion span 0.07 eV, or 5% of r²SCAN+rVV10's value."}, {"quantity": "energy of the highest saddle, from the reactants apart", "eV": {"r²SCAN+rVV10": 0.98, "optB88-vdW": 1.08, "rev-vdW-DF2": 1.05, "RPBE": 1.31}, "agreement": "The slab's 3 methods with dispersion agree on the sign, and span 0.10 eV, or 10% of r²SCAN+rVV10's value. RPBE, without dispersion, has the same sign as r²SCAN+rVV10."}, {"quantity": "reaction energy with all the products on the surface, from the reactants apart", "eV": {"r²SCAN+rVV10": 0.46, "optB88-vdW": 0.58, "rev-vdW-DF2": 0.63, "RPBE": 0.78}, "agreement": "The slab's 3 methods with dispersion agree on the sign, and span 0.17 eV, or 37% of r²SCAN+rVV10's value. RPBE, without dispersion, has the same sign as r²SCAN+rVV10."}, {"quantity": "reaction energy with the by-product in the gas, from the reactants apart", "eV": {"r²SCAN+rVV10": 1.97, "optB88-vdW": 2.15, "rev-vdW-DF2": 1.98, "RPBE": 0.57}, "agreement": "The slab's 3 methods with dispersion agree on the sign, and span 0.18 eV, or 9% of r²SCAN+rVV10's value. RPBE, without dispersion, has the same sign as r²SCAN+rVV10."}, {"quantity": "desorption energy of the by-product, which includes the surface's relaxation afterwards, with no barrier searched for", "eV": {"r²SCAN+rVV10": 1.51, "optB88-vdW": 1.57, "rev-vdW-DF2": 1.36, "RPBE": -0.21}, "agreement": "The slab's 3 methods with dispersion agree on the sign, and span 0.21 eV, or 14% of r²SCAN+rVV10's value. RPBE, without dispersion, has the opposite sign to r²SCAN+rVV10."}], "states": [{"state": "the path's start", "is": "a minimum", "energy_eV": -0.19, "lengths_Å": {"H204–Si161": 3.19, "H203–H204": 0.76, "H203–Ti138": 3.9, "Cl172–Ti135": 2.62, "Cl173–Ti139": 2.66}}, {"state": "the saddle", "is": "a saddle", "energy_eV": 0.98, "lengths_Å": {"H204–Si161": 1.68, "H203–H204": 1.26, "H203–Ti138": 3.0, "Cl172–Ti135": 2.74, "Cl173–Ti139": 2.74}, "angles_deg": {"H203–H204–Si161": 147}, "imaginary_wavenumber_per_cm": 1104, "bonded_neighbours_Å": {"Ti135": "N115 2.05, N141 2.10, N152 2.11, N153 2.11, N147 2.13, Cl172 2.74", "Ti138": "N118 2.03, N143 2.11, N152 2.11, N144 2.12, N141 2.13, Si161 2.90", "Ti139": "N119 2.05, N144 2.10, N141 2.10, N142 2.11, N145 2.12, Cl173 2.74", "Si161": "H204 1.68, C164 1.86, Cl173 2.13, Cl172 2.17, Ti138 2.90", "Cl172": "Si161 2.17, Ti135 2.74", "Cl173": "Si161 2.13, Ti139 2.74", "H203": "Ti126 1.87", "H204": "Si161 1.68"}, "bader_charges_e": {"Ti135": 1.9, "Ti138": 1.83, "Ti139": 1.9, "Si161": 2.27, "Cl172": -0.77, "Cl173": -0.77, "H203": -0.39, "H204": -0.28}, "work_function_eV": 4.15, "dipole_e_Å": -1.64, "other_bonds_since_the_reactants": "Ti126–H203 formed"}, {"state": "the path's end", "is": "a minimum", "energy_eV": 0.46, "lengths_Å": {"H204–Si161": 1.48, "H203–H204": 2.7, "H203–Ti138": 3.44, "Cl172–Ti135": 2.81, "Cl173–Ti139": 2.88}, "bonded_neighbours_Å": {"Ti135": "N115 2.03, N152 2.10, N153 2.11, N141 2.11, N147 2.12, Cl172 2.81", "Ti138": "N118 2.01, N144 2.10, N143 2.11, N152 2.12, N141 2.12, H204 2.05", "Ti139": "N119 2.03, N141 2.11, N142 2.11, N144 2.12, N145 2.12, Cl173 2.88", "Si161": "H204 1.48, C164 1.84, Cl173 2.07, Cl172 2.09", "Cl172": "Si161 2.09, Ti135 2.81", "Cl173": "Si161 2.07, Ti139 2.88", "H203": "Ti126 1.73", "H204": "Si161 1.48, Ti138 2.05"}, "bader_charges_e": {"Ti135": 1.88, "Ti138": 1.84, "Ti139": 1.88, "Si161": 2.9, "Cl172": -0.79, "Cl173": -0.77, "H203": -0.47, "H204": -0.7}, "work_function_eV": 4.0, "dipole_e_Å": -1.49, "other_bonds_since_the_reactants": "Ti126–H203 and Ti138–H204 formed, and Ti138–Si161 parted"}, {"state": "the surface after the step", "is": "a minimum", "lengths_Å": {"H203–Ti138": 3.42}, "bonded_neighbours_Å": {"Ti135": "N115 1.99, N152 2.10, N153 2.10, N141 2.11, N147 2.12", "Ti138": "N118 2.00, N144 2.10, N143 2.11, N152 2.11, N141 2.12", "Ti139": "N119 1.99, N142 2.11, N145 2.11, N144 2.11, N141 2.12", "H203": "Ti126 1.72"}, "bader_charges_e": {"Ti135": 1.87, "Ti138": 1.88, "Ti139": 1.87, "H203": -0.46}, "work_function_eV": 4.41, "dipole_e_Å": -1.89, "other_bonds_since_the_reactants": "Ti126–H203 formed"}, {"state": "the leaving gas", "is": "a molecule of SiC₃H₈Cl₂", "lengths_Å": {"H204–Si161": 1.48}, "bonded_neighbours_Å": {"Si161": "H204 1.48, C164 1.85, Cl173 2.05, Cl172 2.05", "Cl172": "Si161 2.05", "Cl173": "Si161 2.05", "H204": "Si161 1.48"}, "bader_charges_e": {"Si161": 2.92, "Cl172": -0.79, "Cl173": -0.79, "H204": -0.68}, "homo_lumo_gap_eV": {"r²SCAN+rVV10": 7.21}}], "vibrations_at_its_top": {"method": "r²SCAN+rVV10, harmonic, with imaginary wavenumbers written as negative", "moving_atoms": "C3H9Cl2Si", "zero_point_energy_less_the_reactants_eV": 0.04, "wavenumbers_per_cm": [3095, 3091, 3068, 3048, 3022, 3014, 3001, 1497, 1491, 1479, 1425, 1397, 1362, 1356, 1335, 1284, 1232, 1209, 1074, 1042, 1018, 973, 904, 808, 796, 738, 687, 588, 437, 421, 359, 261, 259, 241, 183, 162, 151, 125, 101, 79, 74, 63, 45, 10, -1100]}, "positions_Å": {"the saddle": "N115 4.01 5.34 10.25; N118 5.35 2.67 10.21; N119 8.01 4.00 10.25; Ti126 6.65 0.02 12.39; Ti135 4.02 5.33 12.30; Ti138 5.34 2.66 12.25; Ti139 8.01 4.01 12.30; N141 6.02 4.68 12.31; N142 8.67 6.02 12.34; N143 4.65 0.66 12.27; N144 7.36 2.02 12.29; N145 10.02 3.33 12.34; N147 2.00 5.99 12.38; N152 3.34 3.34 12.30; N153 4.69 7.33 12.35; Si161 5.64 3.14 15.09; C162 5.97 0.90 18.65; C163 6.14 1.28 17.18; C164 5.43 2.60 16.85; H165 4.91 0.80 18.90; H166 6.40 1.67 19.30; H167 6.47 -0.05 18.87; H168 7.20 1.36 16.94; H169 5.74 0.48 16.55; H170 5.78 3.41 17.50; H171 4.35 2.50 17.03; Cl172 4.33 4.87 14.98; Cl173 7.59 4.01 15.01; H203 6.32 0.56 14.15; H204 5.84 1.73 14.20", "the surface after the step": "N115 4.01 5.34 10.24; N118 5.35 2.67 10.24; N119 8.01 4.00 10.24; Ti126 6.65 0.01 12.45; Ti135 4.01 5.34 12.23; Ti138 5.34 2.67 12.24; Ti139 8.02 4.01 12.24; N141 6.01 4.68 12.38; N142 8.67 6.02 12.33; N143 4.67 0.67 12.29; N144 7.34 2.02 12.35; N145 10.01 3.33 12.32; N147 2.01 6.00 12.37; N152 3.34 3.36 12.32; N153 4.69 7.33 12.34; H203 6.45 0.07 14.16"}}], "rates": {"about": "Rates are by transition-state theory, from each named method's energies on r²SCAN+rVV10's structures, with a value for each temperature. The spread is the range of the methods' logarithms. rev-vdW-DF2 and optB88-vdW are close kin, so their agreement shows little. Gases are ideal, with their translation, rigid rotation, symmetry number and spin. Calculated vibrations are r²SCAN+rVV10's harmonic ones, of the whole molecule and of the surface's light atoms that it engages. A small imaginary one counts as real, and any under 50 cm⁻¹ is raised to that. Every site is taken to cover 0.2 nm², to match the calculated one, to ignore its neighbours and to trap each molecule that strikes it while it's empty. Desorption follows from that by detailed balance. “At once” marks a constant over kT/h, about 10¹³ s⁻¹, where this theory fails and no spread is given. A reaction's rate is how fast an unreacted site is converted for good, if that were its only reaction. A layer's group that leaves as a molecule counts as lost only once it's in the gas. The rate includes the wait for a molecule, so it can't exceed the collisions, and methods that all reach that limit may still differ on the barrier. Tunnelling, other conformers and a weakly bound molecule's free gliding are left out, so the spread isn't the whole error. These are single steps on an ideal face, and not rates of growth.", "celsius": [150, 250, 350, 450], "gas_pressure_Pa": 10, "log10_collisions_with_a_site_per_second": [5.3, 5.2, 5.2, 5.1], "the_whole_molecule": {"vibrations": "calculated", "entropy_of_adsorption_J_per_mol_K_at_250_C_and_1_bar": -108, "desorption": {"log10_prefactor_per_second_at_250_C": 14.6, "arrhenius_activation_energy_eV_at_250_C": {"r²SCAN+rVV10": 0.21, "optB88-vdW": 0.18}, "log10_rate_constant_per_second": {"r²SCAN+rVV10": [12.1, 12.6, 12.9, 13.1], "rev-vdW-DF2": [12.7, "at once", "at once", "at once"], "optB88-vdW": [12.5, 12.9, "at once", "at once"], "spread": [0.6, null, null, null]}}, "log10_share_of_sites_taken_if_it_did_not_react": {"r²SCAN+rVV10": [-6.8, -7.4, -7.7, -8.0], "rev-vdW-DF2": [-7.4, -7.8, -8.1, -8.3], "optB88-vdW": [-7.2, -7.7, -8.0, -8.2], "spread": [0.6, 0.4, 0.4, 0.3]}}, "reactions": [{"equation": "C₃H₇Cl₂Si* + H₂ → C₃H₈Cl₂Si + H*", "vibrations": "calculated", "over_its_transition_state_from_the_bound_molecule": {"log10_prefactor_per_second_at_250_C": 12.2, "arrhenius_activation_energy_eV_at_250_C": {"r²SCAN+rVV10": 1.2, "rev-vdW-DF2": 1.21, "optB88-vdW": 1.26}, "log10_rate_constant_per_second": {"r²SCAN+rVV10": [-2.0, 0.7, 2.6, 3.9], "rev-vdW-DF2": [-2.2, 0.6, 2.4, 3.8], "optB88-vdW": [-2.8, 0.1, 2.0, 3.4], "spread": [0.8, 0.6, 0.6, 0.5]}}, "log10_reverse_rate_constant_per_second": {"r²SCAN+rVV10": [7.3, 8.3, 9.0, 9.5], "rev-vdW-DF2": [8.5, 9.3, 9.8, 10.2], "optB88-vdW": [7.5, 8.5, 9.1, 9.6], "spread": [1.2, 1.0, 0.8, 0.7]}, "desorption_of_its_by_product": {"log10_prefactor_per_second_at_250_C": 17.6, "arrhenius_activation_energy_eV_at_250_C": {"r²SCAN+rVV10": 1.4, "rev-vdW-DF2": 1.24, "optB88-vdW": 1.46}, "log10_rate_constant_per_second": {"r²SCAN+rVV10": [0.9, 4.1, 6.3, 7.8], "rev-vdW-DF2": [2.8, 5.6, 7.5, 8.9], "optB88-vdW": [0.2, 3.6, 5.8, 7.4], "spread": [2.6, 2.0, 1.7, 1.5]}}, "log10_chance_that_a_colliding_molecule_reacts_before_it_leaves": {"r²SCAN+rVV10": [-20.4, -16.0, -13.0, -10.9], "rev-vdW-DF2": [-20.5, -16.1, -13.1, -11.0], "optB88-vdW": [-22.5, -17.7, -14.4, -12.1], "spread": [2.1, 1.7, 1.4, 1.2]}, "log10_rate_per_site_per_second": {"r²SCAN+rVV10": [-15.2, -10.8, -7.9, -5.8], "rev-vdW-DF2": [-15.3, -10.9, -7.9, -5.8], "optB88-vdW": [-17.2, -12.5, -9.3, -7.0], "spread": [2.0, 1.7, 1.4, 1.2]}}]}, "notes_on_the_results": {"doubts": ["The layer is crowded, in that its weakest molecule gains 0.3 eV less than a lone one in r²SCAN+rVV10. Any one molecule's loss can relieve that, so a fast loss may only thin the layer."]}, "run_times": ["r²SCAN+rVV10 relaxation, with the learned potential PET-MAD choosing the steps, 6 runs (190 to 204 atoms): 325 to 636 s each on 16 vCPUs (AMD EPYC, Intel Xeon).", "r²SCAN+rVV10 single point, with a search for lower electronic states, 9 runs (190 to 204 atoms): 1,040 to 3,721 s each on 16 vCPUs (AMD EPYC, Intel Xeon).", "r²SCAN+rVV10 relaxation of a molecule in the DFT code, with the learned potential PET-MAD choosing the steps, 2 runs (2 to 14 atoms): 15 to 57 s each on 8 vCPUs (AMD EPYC, Intel Xeon).", "r²SCAN+rVV10 single point of a molecule in the DFT code, with a search for lower electronic states, 2 runs (2 to 14 atoms): 15 to 49 s each on 8 vCPUs (AMD EPYC).", "search for the step's paths with the learned potential PET-MAD and D3(BJ) (204 atoms): 5,592 s on 32 vCPUs (AMD EPYC).", "r²SCAN+rVV10 search for saddles and their ends in the DFT code, with the learned potential PET-MAD choosing the steps (204 atoms): 17,303 s on 16 vCPUs (Intel Xeon).", "anneals by molecular dynamics, and relaxations with a learned potential, and not DFT (190 atoms): 59 s on one shared H100.", "rev-vdW-DF2 single point of a molecule in the DFT code, with a search for lower electronic states, 2 runs (2 to 14 atoms): 9 to 169 s each on 8 vCPUs (AMD EPYC, Intel Xeon).", "optB88-vdW single point of a molecule in the DFT code, with a search for lower electronic states, 2 runs (2 to 14 atoms): 10 to 57 s each on 8 vCPUs (AMD EPYC, Intel Xeon).", "RPBE single point of a molecule in the DFT code, with a search for lower electronic states, 2 runs (2 to 14 atoms): 5 to 11 s each on 8 vCPUs (AMD EPYC).", "rev-vdW-DF2 single point, with a search for lower electronic states (202 atoms): 409 s on 16 vCPUs (Intel Xeon).", "optB88-vdW single point, with a search for lower electronic states (202 atoms): 1,650 s on 16 vCPUs (Intel Xeon).", "RPBE single point, with a search for lower electronic states (202 atoms): 979 s on 16 vCPUs (Intel Xeon).", "rev-vdW-DF2 single points on 4 structures in the DFT code, with a search for lower electronic states (204 atoms): 4,028 s on 16 vCPUs (Intel Xeon).", "optB88-vdW single points on 4 structures in the DFT code, with a search for lower electronic states (204 atoms): 2,613 s on 16 vCPUs (Intel Xeon).", "RPBE single points on 4 structures in the DFT code, with a search for lower electronic states (204 atoms): 3,370 s on 16 vCPUs (Intel Xeon).", "r²SCAN+rVV10 force constants by finite differences in the DFT code, 7 runs (190 to 204 atoms): 530 to 15,110 s each on 16 vCPUs (AMD EPYC, Intel Xeon).", "r²SCAN+rVV10 force constants by finite differences in the DFT code, 2 runs (2 to 14 atoms): 29 to 1,388 s each on 8 vCPUs (AMD EPYC, Intel Xeon)."]}